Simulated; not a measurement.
{"formula": "K2BaPbBi2", "space_group": "Pmc2_1", "property": "effective masses", "method": {"name": "r²SCAN+rVV10 without spin–orbit coupling or phonons, as the bare bands' conductivity masses, averaged over each edge's carriers at 300 K", "program": "The DFT code and BoltzTraP2 26.3.1", "known_error": "In our tests on two lead chalcogenides, of whose gaps spin–orbit coupling takes much, masses without it were about four times the measured ones or more."}, "notes": ["A carrier's mass is the harmonic mean over directions.", "The distance to the next band is the least at one k-point, among the states within 0.1 eV of the edge.", "Coordinates of k are in the reciprocal axes of the conventional cell.", "The remaining notes are on the crystal's structure and ground state.", "Without spin–orbit coupling, the gap in r²SCAN+rVV10 of a compound of Pb, Bi or Po can be far wider than the real one, as it is in PbTe and Bi₂Te₃.", "With spin–orbit coupling a gap in r²SCAN+rVV10 is usually too narrow, so it needn't be nearer the real one than the gap without."], "caution": "Some of these results are doubtful; see the notes after them.", "values": {"electron_mass_mₑ": 0.47, "electron_masses_by_direction_mₑ": {"along a": 0.24, "along c": 0.8, "along b": 1.0}, "electron_density_of_states_mass_mₑ": 1.2, "effective_density_of_conduction_states_at_300_K_per_cm3": 3.1e+19, "conduction_bottom_at": "near k = (0, 0.13, 0.25)", "distance_to_the_next_conduction_band_eV": 0.02, "hole_mass_mₑ": 0.45, "hole_masses_by_direction_mₑ": {"along a": 0.28, "along c": 0.51, "along b": 0.89}, "hole_density_of_states_mass_mₑ": 0.74, "effective_density_of_valence_states_at_300_K_per_cm3": 1.6e+19, "valence_top_at": "near k = (0.17, 0.5, 0)", "distance_to_the_next_valence_band_eV": 0.37}, "structure": {"cell": {"a": 5, "b": 10.104, "c": 9.482}, "sites": [["K", "2a", 0, 0.1883, 0], ["K", "2b", 0.5, 0.0806, 0.3253], ["Ba", "2a", 0, 0.4333, 0.4106], ["Pb", "2b", 0.5, 0.2981, 0.7426], ["Bi", "2a", 0, 0.144, 0.6085], ["Bi", "2b", 0.5, 0.4144, 0.1271]], "relaxed_in": "r²SCAN+rVV10", "starting_structure": "a calculated one from the Alexandria database"}, "ground_state": {"method": "r²SCAN+rVV10", "program": "dft", "energy_above_hull_meV_per_atom": 12, "magnetic_order": "none"}, "notes_on_the_results": {"notes": ["Spin–orbit coupling, which is left out, takes much of HSE06's gap, so the real masses may be far from these, and even several times lighter.", "With spin–orbit coupling HSE06 leaves little or no gap, so the real crystal may be a semimetal without these band edges.", "The remaining notes are on the crystal's structure and ground state.", "Spin–orbit coupling takes the ground state's density of states at the Fermi level from 0.00 to 0.06 per eV per atom."]}, "run_times": {"this_property": ["r²SCAN+rVV10 single point with band energies, 6 runs (12 atoms, 54 k-points): from 17 s (bands at 28 k-points) to 95 s (bands at 320 k-points) on 16 vCPUs (Intel Xeon), summing to 4.9 min.", "r²SCAN+rVV10 single point with band energies (12 atoms, 54 k-points, bands at 1 k-point): 31 s on 4 vCPUs (Intel Xeon).", "BoltzTraP2, band interpolation and Boltzmann transport (12 atoms, 5 bands, 648 irreducible k-points): 12 s on 4 vCPUs (AMD EPYC).", "Together these used 81 vCPU-minutes."]}}